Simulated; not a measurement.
{"formula": "C11H6O4", "space_group": "P-1", "property": "Bader charges", "method": {"name": "r²SCAN+rVV10, with Bader's analysis of the density", "program": "our DFT code", "known_error": "In our tests on over 100 crystals, our DFT code's and VASP's mean charges of an element differed by 0.01 e in the median, and by about 0.3 e at most, in perchlorates, where our DFT code's match a calculation with all the electrons."}, "notes": ["Sites are numbered by element in the order of the structure's list, and are given only where an element's atoms differ by 0.05 e or more.", "A Bader charge is not an oxidation state: in a salt it's usually smaller, and in an alloy it also counts how the atoms share the space.", "Our own script averages the atoms' charges, and gives any maximum of the density on a bond between two like atoms of a non-metal or metalloid to those atoms.", "The remaining notes are on the crystal's structure and ground state.", "In a crystal of molecules, the gap in r²SCAN+rVV10 was typically 35 to 45% narrower than by G₀W₀ in our tests."], "values": {"mean_charges_e": {"C": 0.37, "H": 0.11, "O": -1.17}, "charges_of_unlike_sites_e": {"C1": 0.05, "C2": -0.02, "C3": 1.6, "C4": -0.03, "C5": 0.0, "C6": 0.55, "C7": 1.5, "C8": -0.02, "C9": 0.45, "C10": -0.01, "C11": -0.03, "H1": 0.12, "H2": 0.11, "H3": 0.07, "H4": 0.1, "H5": 0.13, "H6": 0.09, "O1": -1.1, "O2": -1.24, "O3": -1.14, "O4": -1.21}, "mean_basin_volumes_Å3": {"C": 8.8, "H": 5.8, "O": 16.3}}, "structure": {"cell": {"a": 7.896, "b": 7.829, "c": 7.877, "alpha": 68.87, "beta": 85.08, "gamma": 61.75}, "sites": [["C", "2i", 0.0065, 0.1409, 0.1137], ["C", "2i", 0.0079, 0.4027, 0.8353], ["C", "2i", 0.0485, 0.9924, 0.7367], ["C", "2i", 0.0819, 0.4283, 0.3284], ["C", "2i", 0.0989, 0.6886, 0.0512], ["C", "2i", 0.1945, 0.0774, 0.1539], ["C", "2i", 0.2131, 0.3235, 0.882], ["C", "2i", 0.2754, 0.3513, 0.3789], ["C", "2i", 0.2715, 0.9047, 0.3336], ["C", "2i", 0.2939, 0.6092, 0.1041], ["C", "2i", 0.3808, 0.4414, 0.2667], ["H", "2i", 0.0018, 0.6396, 0.5859], ["H", "2i", 0.3104, 0.9499, 0.4344], ["H", "2i", 0.3423, 0.2216, 0.507], ["H", "2i", 0.3756, 0.6798, 0.018], ["H", "2i", 0.3935, 0.7632, 0.3247], ["H", "2i", 0.5324, 0.3812, 0.3053], ["O", "2i", 0.1099, 0.8683, 0.3898], ["O", "2i", 0.2006, 0.9956, 0.715], ["O", "2i", 0.3005, 0.1567, 0.0506], ["O", "2i", 0.3171, 0.3861, 0.7922]], "relaxed_in": "r²SCAN+rVV10", "starting_structure": "a measured one from the Crystallography Open Database"}, "ground_state": {"method": "r²SCAN+rVV10", "program": "our DFT code", "energy_above_hull_meV_per_atom": 239, "magnetic_order": "none"}, "notes_on_the_results": {"notes": ["The remaining notes are on the crystal's structure and ground state.", "Its volume ends 8% smaller than in the measured structure from which it began. The calculation leaves out thermal and zero-point expansion."]}, "run_times": {"this_property": ["Our DFT code, r²SCAN+rVV10 single point with Bader charges (42 atoms, 120 k-points): 27 s on 16 vCPUs (AMD EPYC)."]}}